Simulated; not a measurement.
{"formula": "LaVF5", "space_group": "C2/c", "property": "a calculation that gave no result", "of": {"calculation": "magnetocrystalline anisotropy", "settings": {"functional": "r2SCAN", "self-consistent": false}}, "method": {"name": "magnetocrystalline anisotropy, for the crystal as relaxed in r²SCAN+U (U = 1 eV on V)", "program": "dft"}, "notes": ["The remaining notes are on the crystal's structure and ground state.", "In our tests on five chlorides and bromides, the gap in r²SCAN with a U was up to 1.5 eV too narrow. We have tested no fluoride, whose gap may be several eV too narrow.", "r²SCAN+U can choose the wrong magnetic order, or give one to a crystal that really has none."], "caution": "The crystal's structure or ground state is in some doubt; see the notes after the results.", "structure": {"cell": {"a": 9.493, "b": 6.835, "c": 8.022, "beta": 115}, "sites": [["La", "4e", 0, 0.4455, 0.25], ["V", "4a", 0, 0, 0], ["F", "4e", 0, 0.091, 0.25], ["F", "8f", 0.0086, 0.3053, 0.969], ["F", "8f", 0.2371, 0.0226, 0.6209]], "relaxed_in": "r²SCAN+U (U = 1 eV on V)", "starting_structure": "a calculated one from the Alexandria database"}, "ground_state": {"method": "r²SCAN+U", "program": "dft", "energy_above_hull_meV_per_atom": 103, "magnetic_order": "ferromagnetic", "kind_of_order_is_decided_in_this_method": false}, "notes_on_the_results": {"notes": ["The anisotropy is not settled, since spin–orbit coupling cants the spins or mixes the levels too strongly for second variation to hold. Second variation gives K = 20.72 MJ/m³, which isn't given as a value. Spin–orbit coupling is added to the collinear state by second variation. In r²SCAN the spin moments within atomic spheres are V 2.24 μB. This calculation leaves out the U, so its moments and gap differ from the ground state's. The net spin moment gives μ₀M = 0.30 T. Without spin–orbit coupling, and on a rough k-mesh, the gap is about 1.7 eV. The finest k-mesh has 360 points, with 134 empty bands and a smearing of 0.05 eV.", "The remaining notes are on the crystal's structure and ground state.", "The magnetic order is undecided, since the lowest states are too close to rank with confidence."]}, "run_times": {"this_calculation": ["r²SCAN single point with force-theorem magnetic anisotropy (14 atoms, 45 k-points, spin-polarised): 55 s on 4 vCPUs (AMD EPYC).", "r²SCAN single point with force-theorem magnetic anisotropy (14 atoms, 45 k-points, 360-point k-mesh for the non-self-consistent bands, spin-polarised): 55 s on 16 vCPUs (AMD EPYC).", "pymatgen, Ewald sums of magnetic dipoles: 1 s on 4 vCPUs (AMD EPYC).", "Together these used 18 vCPU-minutes."]}}